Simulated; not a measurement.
{"formula": "ScZr2C2", "space_group": "Immm", "property": "Bader charges", "method": {"name": "r²SCAN, with Bader's analysis of the density", "program": "our DFT code", "known_error": "In our tests on over 100 crystals, our DFT code's and VASP's mean charges of an element differed by 0.01 e in the median, and by about 0.3 e at most, in perchlorates, where our DFT code's match a calculation with all the electrons."}, "notes": ["A Bader charge is not an oxidation state: in a salt it's usually smaller, and in an alloy it also counts how the atoms share the space.", "Our own script averages the atoms' charges, and gives any maximum of the density on a bond between two like atoms of a non-metal or metalloid to those atoms.", "Electrons between the atoms, as in an electride, count as an atom's unless the density has a maximum there."], "structure": {"cell": {"a": 3.367, "b": 4.698, "c": 9.919}, "sites": [["Sc", "2a", 0, 0, 0], ["Zr", "4i", 0, 0, 0.3211], ["C", "4j", 0.5, 0, 0.1705]], "relaxed_in": "r²SCAN", "starting_structure": "a calculated one from the Alexandria database"}, "values": {"mean_charges_e": {"Sc": 1.61, "Zr": 1.38, "C": -2.18}, "mean_basin_volumes_Å3": {"Sc": 11.4, "Zr": 17.3, "C": 16.3}}, "ground_state": {"method": "r²SCAN", "program": "our DFT code", "energy_above_hull_meV_per_atom": 58, "magnetic_order": "none"}, "run_times": {"this_property": ["Our DFT code, r²SCAN single point with Bader charges (5 atoms, 1,125 k-points): 13 s on 4 vCPUs (AMD EPYC)."]}}